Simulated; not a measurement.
{"formula": "Ba3InSe4Br", "space_group": "I4/mcm", "property": "point defect", "of": {"defect": "La on Ba's site", "site": ["Ba", "8h", 0.1506, 0.6506, 0]}, "method": {"name": "r²SCAN+rVV10 supercell at one k-point, searched from several starting structures in PBEsol, corrected for its size, and set against HSE06's band edges", "program": "VASP 6.6.1, with our DFT code for the band edges and the permittivity, and pydefect 0.10.1 for the correction"}, "notes": ["Charges from +1 to −1 were calculated, in a supercell of 54 atoms whose images lie 9.7 Å apart. There, at one mean-value k-point, away from Γ, VASP relaxed 13 defect structures with PBEsol, and then, with r²SCAN+rVV10, the best at each charge that the defect held. A relaxation stops, often at its first step in the second functional, once it is predicted to gain under 4 meV more in the first or 8 meV in the second, and that gain is counted. One that runs out of steps may have up to 50 meV left. The size correction (after Kumagai and Oba) uses a static permittivity of 16 to 20 by axis. Of two sites it is on the one that is lowest at a charge of +1, by 0.81 eV in PBEsol. Its other charges were started only there, and on another site its levels may differ.", "Where La has a partly filled d or f shell, its levels are less sure, since r²SCAN misplaces such a shell.", "The remaining notes are on the crystal's structure and ground state.", "The gap in r²SCAN+rVV10 is typically 20 to 30% too narrow, by our tests."], "caution": "Some of these results are doubtful; see the notes after them.", "values": {"host_band_gap_eV": 3.15, "stable_charges": null, "transition_levels": [{"charges": "+1/0", "above_valence_band_eV": null, "below_conduction_band_eV": null}, {"charges": "0/-1", "above_valence_band_eV": null, "below_conduction_band_eV": null}], "formation_energy_with_fermi_level_at_valence_band_top_eV": {"+1": -1.26, "0": null, "-1": 4.06}, "formation_energy_with_fermi_level_in_mid_gap_eV": null, "growth_for_these_energies": {"favours_the_defect": "most", "chemical_potentials_from_elements_at_0_K_eV": {"La": -3.98, "Ba": -3.46}, "in_equilibrium_with": ["elemental In", "solid BaBr₂ from the Materials Project", "solid Ba₂In₂Se₅ from the Materials Project", "solid Ba₃LaInSe₆ (structure by analogy)"]}, "unpaired_electrons": {"+1": 0, "0": 1, "-1": 0}}, "structure": {"cell": {"a": 8.663, "c": 14.992}, "sites": [["Ba", "4a", 0, 0, 0.25], ["Ba", "8h", 0.1506, 0.6506, 0], ["In", "4b", 0, 0.5, 0.25], ["Se", "16l", 0.1614, 0.6614, 0.3578], ["Br", "4c", 0, 0, 0]], "relaxed_in": "r²SCAN+rVV10", "starting_structure": "a calculated one from the Open Quantum Materials Database"}, "ground_state": {"method": "r²SCAN+rVV10", "program": "our DFT code", "energy_above_hull_meV_per_atom": 0, "magnetic_order": "none"}, "notes_on_the_results": {"notes": ["Aligned by the mean electrostatic potential, HSE06's valence-band top lies 0.31 eV below r²SCAN+rVV10's, and its conduction-band bottom 0.20 eV above r²SCAN+rVV10's, whose gap is 2.64 eV with the supercell's settings. Unless it is said below, a deep level stays put while those edges move, so its depth changes by that edge's shift.", "The charges' crossing (+1/−1) lies 2.66 eV above the valence-band top.", "At a charge of +1, it has 6 Se at 2.98 to 3.26 Å, 2 Br at 3.20 Å and 1 Ba at 3.76 Å, where Ba had 6 Se at 3.14 to 3.44 Å, 2 Br at 3.30 Å and 1 Ba at 3.69 Å. At a charge of −1, it has 6 Se at 2.81 to 3.48 Å, 1 Br at 3.22 Å and 1 Ba at 3.66 Å, where Ba had 6 Se at 3.14 to 3.44 Å, 2 Br at 3.30 Å and 1 Ba at 3.69 Å (of which 1 Br is now 3.58 Å away), and one Se atom has moved 0.9 Å towards the defect's site. At a charge of 0 the defect has the localised electron. 32% of its orbital is on one In, with 18% on one La and 32% in all on three Se nearby. The In's 4 bonds to Se, of 2.55 to 2.59 Å, lengthen by between 0.10 and 0.14 Å.", "The following capture's numbers are only for information, and aren't settled, since the energy of one of its two charges isn't. At a charge of 0 the defect can capture a hole from the valence-band top, which frees 2.46 eV. The atoms then move, by 5.0 amu^½ Å in mass-weighted distance, and give 0.69 eV to phonons, so the emission peaks at 1.77 eV. Of that relaxation, 0.19 eV is the correction for the cell's size, mostly for the ions' polarisation beyond it. The motion and its forces are only those within the cell. By the forces that set off that motion, the phonons' mean energy is 19 meV, and so the Huang–Rhys factor is 36. That makes the band 0.27 eV wide at half its height in the cold, and 0.46 eV at 300 K. The two states' parabolas cross 1.1 eV up, which is the classical barrier to capture without light. Any error in HSE06's gap passes into these energies.", "At a charge of 0 the electron is loosely trapped. In our tests such ones came out up to 1.1 eV deeper than in HSE06, so that charge's energy and levels aren't settled. That charge may be the lowest in mid-gap, so the energy there isn't settled.", "These numbers aren't settled, and are only for information. The charges that came out stable are +1, 0 and −1. With the Fermi level at the valence-band top, the formation energy came out at 1.20 eV at a charge of 0. A localised carrier's energy is from an orbital of the distorted cell without it, and moves with its band edge from r²SCAN to HSE06. Counted from the valence-band top, the runs put the level (+1/0) at 2.46 eV and the level (0/−1) at 2.86 eV. In mid-gap the formation energy came out at 0.31 eV.", "Br₂ is taken as no richer than at 1000 K and 1 bar, and all else is at 0 K. With the Fermi level less than 1.26 eV above the valence-band top its energy is below zero, so it would form until it had pushed the Fermi level back.", "Only the nearest neighbours are listed, so longer bonds may be left out. HSE06 often makes so wide a gap too narrow, by a few tenths of an eV or, in the widest, by over 2 eV, so levels may lie further from one edge or both than is given, and one just inside the true gap may be missed. The edges' error also passes into the formation energies of charged states, and of those with a shallow or localised carrier."], "on_the_method": {"known_error": "Twenty donors' levels were 0.15 eV from measured ones on average, but the seven deeper than 0.1 eV were 0.4 off and the worst 1.4; formation energies were 0.5 eV off for Schottky and Frenkel pairs, nearly all in halides, and a like calculation of neutral oxygen vacancies was 0.8 eV off."}}, "run_times": {"this_property": ["Our DFT code, r²SCAN single point, 2 runs (18 atoms): 13 s (16 k-points) and 21 s (75 k-points) on 4 vCPUs (AMD EPYC).", "Our DFT code, r²SCAN single point with band energies (18 atoms, 16 k-points, bands at 37 k-points): 15 s on 16 vCPUs (AMD EPYC).", "Our DFT code, r²SCAN single point with band energies, 2 runs (18 atoms, 16 k-points): 19 s (bands at 6 k-points) and 26 s (bands at 13 k-points) on 4 vCPUs (AMD EPYC).", "Our DFT code, HSE06 single point with band energies (18 atoms, 16 k-points, bands at 2 k-points): 2.0 min on 16 vCPUs (Intel Xeon).", "Our DFT code, r²SCAN single point with band energies (18 atoms, 32 k-points, bands at 4 k-points): 9 s on 4 vCPUs (AMD EPYC).", "Our DFT code, r²SCAN DFPT Γ-point phonons, permittivity and Born charges with their ground state (18 atoms, 32 k-points, further k-points of its own for the field's response): 92 s on 16 vCPUs (Intel Xeon).", "pydefect, finite-size charge corrections, 20 runs: 2 to 4 s each on 4 vCPUs (AMD EPYC), summing to 55 s.", "Its runs, timed or not, include those on the perfect crystal, and any on an element, but not those behind its hull of competing phases."]}}